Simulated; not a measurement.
{"series": "AlN with 4 Mg on cation sites and 4 X on cation sites, in a cell of 48 formula units, as a film at 0% strain", "what_changes": "the element X", "about": "These values are gathered from the members' own records, and the series may have further members that aren't given here. A pair of members is compared in the methods that have both. The methods disagree on it if two put it in opposite orders, each by more than any stated margin, and it's otherwise too close to tell if one is within that margin. Signs are counted likewise. A percentage is null where the mean size is within the margin. Agreement between methods doesn't show that they're right.", "quantities": [{"quantity": "the wurtzite phase's gap, in eV", "methods_and_checks": ["DFT, from structures that the learned potential PET-MAD proposed. Each semilocal functional has its own relaxations, and any other method is a single point on those of r²SCAN+rVV10. A film is a bulk cell, strained from its own composition's stress-free wurtzite phase. The gap counts a defect's level. The nearest checks against measurements follow. The HSE06 gap, against AlScN, AlBN, AlYN and ZnMgO films: 12% off on 13 values (mark 10%); the changes are 39% off; 7 of 8 go the right way. This missed our marks."], "members": [{"member": "Ti", "r²SCAN+rVV10": 2.28, "r²SCAN": 2.28, "PBEsol": 1.98, "LDA": 1.97, "HSE06": 3.21}, {"member": "Zr", "r²SCAN+rVV10": 2.93, "r²SCAN": 2.94, "PBEsol": 2.52, "LDA": 2.51, "HSE06": 3.73}, {"member": "Hf", "r²SCAN+rVV10": 3.16, "r²SCAN": 3.18, "PBEsol": 2.71, "LDA": 2.7, "HSE06": 3.95}, {"member": "Si", "r²SCAN+rVV10": 4.18, "r²SCAN": 4.19, "PBEsol": 3.47, "LDA": 3.72, "HSE06": 4.96}], "agreement": {"margin": 0.03, "all methods": {"on_each_member's_sign": {"agree": 4, "disagree": 0}, "on_each_pair's_order": {"agree": 6, "disagree": 0}}, "r²SCAN against r²SCAN+rVV10": {"on_each_member's_sign": {"agree": 4, "disagree": 0}, "on_each_pair's_order": {"agree": 6, "disagree": 0}, "mean_difference": 0.01, "mean_absolute_difference_as_percent_of_the_mean_size": 0.3, "mean_absolute_difference_in_changes_between_members_as_percent_of_their_mean_size": 1.0}, "PBEsol against r²SCAN+rVV10": {"on_each_member's_sign": {"agree": 4, "disagree": 0}, "on_each_pair's_order": {"agree": 6, "disagree": 0}, "mean_difference": -0.467, "mean_absolute_difference_as_percent_of_the_mean_size": 14.9, "mean_absolute_difference_in_changes_between_members_as_percent_of_their_mean_size": 21.4}, "LDA against r²SCAN+rVV10": {"on_each_member's_sign": {"agree": 4, "disagree": 0}, "on_each_pair's_order": {"agree": 6, "disagree": 0}, "mean_difference": -0.412, "mean_absolute_difference_as_percent_of_the_mean_size": 13.1, "mean_absolute_difference_in_changes_between_members_as_percent_of_their_mean_size": 8.3}, "HSE06 against r²SCAN+rVV10": {"on_each_member's_sign": {"agree": 4, "disagree": 0}, "on_each_pair's_order": {"agree": 6, "disagree": 0}, "mean_difference": 0.825, "mean_absolute_difference_as_percent_of_the_mean_size": 26.3, "mean_absolute_difference_in_changes_between_members_as_percent_of_their_mean_size": 7.8}}}, {"quantity": "the barrier to uniform reversal by the layered hexagonal structure, in meV per formula unit", "methods_and_checks": ["DFT, from structures that the learned potential PET-MAD proposed. Each semilocal functional has its own relaxations, and any other method is a single point on those of r²SCAN+rVV10. A film is a bulk cell, strained from its own composition's stress-free wurtzite phase. A barrier is its top over the starting state, so it leaves out the larger climb from any lower structure on the way. Barriers have no measured values. The nearest checks against measurements follow, for r²SCAN+rVV10. The steepest slope of a uniform reversal's energy against its polarisation, in stress-free cells, against alloy films' coercive fields: 4.0 times as large on 9 values (mark 50%). This missed our marks. In clamped AlScN it's 6 times. Films switch by nuclei and moving walls. That slope's relative changes, against those of coercive fields: the changes are 39% off; 12 of 14 go the right way. This met our marks."], "members": [{"member": "Ti", "r²SCAN+rVV10": 318.9, "r²SCAN": 325.7, "PBEsol": 283.1, "LDA": 284.1, "HSE06": 316.3}, {"member": "Zr", "r²SCAN+rVV10": 323.7, "r²SCAN": 328.9, "PBEsol": 288.0, "LDA": 291.4, "HSE06": 318.2}, {"member": "Hf", "r²SCAN+rVV10": 323.4, "r²SCAN": 329.3, "PBEsol": 289.3, "LDA": 292.7, "HSE06": 322.4}, {"member": "Si", "r²SCAN+rVV10": 420.5, "r²SCAN": 426.4, "PBEsol": 382.4, "LDA": 387.6, "HSE06": 417.6}], "agreement": {"margin": 2.0, "all methods": {"on_each_member's_sign": {"agree": 4, "disagree": 0}, "on_each_pair's_order": {"agree": 4, "disagree": 0, "too_close_to_tell": 2}}, "r²SCAN against r²SCAN+rVV10": {"on_each_member's_sign": {"agree": 4, "disagree": 0}, "on_each_pair's_order": {"agree": 5, "disagree": 0, "too_close_to_tell": 1}, "mean_difference": 5.95, "mean_absolute_difference_as_percent_of_the_mean_size": 1.7, "mean_absolute_difference_in_changes_between_members_as_percent_of_their_mean_size": 1.6}, "PBEsol against r²SCAN+rVV10": {"on_each_member's_sign": {"agree": 4, "disagree": 0}, "on_each_pair's_order": {"agree": 5, "disagree": 0, "too_close_to_tell": 1}, "mean_difference": -35.9, "mean_absolute_difference_as_percent_of_the_mean_size": 10.4, "mean_absolute_difference_in_changes_between_members_as_percent_of_their_mean_size": 4.0}, "LDA against r²SCAN+rVV10": {"on_each_member's_sign": {"agree": 4, "disagree": 0}, "on_each_pair's_order": {"agree": 5, "disagree": 0, "too_close_to_tell": 1}, "mean_difference": -32.7, "mean_absolute_difference_as_percent_of_the_mean_size": 9.4, "mean_absolute_difference_in_changes_between_members_as_percent_of_their_mean_size": 4.2}, "HSE06 against r²SCAN+rVV10": {"on_each_member's_sign": {"agree": 4, "disagree": 0}, "on_each_pair's_order": {"agree": 4, "disagree": 0, "too_close_to_tell": 2}, "mean_difference": -3.0, "mean_absolute_difference_as_percent_of_the_mean_size": 0.9, "mean_absolute_difference_in_changes_between_members_as_percent_of_their_mean_size": 4.5}}}, {"quantity": "the barrier on the lowest free path found, in meV per formula unit", "methods_and_checks": ["DFT, from structures that the learned potential PET-MAD proposed. Each semilocal functional has its own relaxations, and any other method is a single point on those of r²SCAN+rVV10. A film is a bulk cell, strained from its own composition's stress-free wurtzite phase. A barrier is its top over the starting state, so it leaves out the larger climb from any lower structure on the way. On a free path the rows of atoms needn't reverse in step, so its barrier depends on the cell's size. The main method is r²SCAN+rVV10. The other methods have only the saddle that is highest in the main one. Barriers have no measured values. The nearest checks against measurements follow, for r²SCAN+rVV10. The steepest slope of a uniform reversal's energy against its polarisation, in stress-free cells, against alloy films' coercive fields: 4.0 times as large on 9 values (mark 50%). This missed our marks. In clamped AlScN it's 6 times. Films switch by nuclei and moving walls. That slope's relative changes, against those of coercive fields: the changes are 39% off; 12 of 14 go the right way. This met our marks."], "members": [{"member": "Ti", "r²SCAN+rVV10": 79.9, "r²SCAN": 76.4, "PBEsol": 77.2, "LDA": 80.4, "HSE06": 76.2}, {"member": "Zr", "r²SCAN+rVV10": 82.3, "r²SCAN": 79.1, "PBEsol": 80.7, "LDA": 83.5, "HSE06": 80.0}, {"member": "Hf", "r²SCAN+rVV10": 81.3, "r²SCAN": 78.2, "PBEsol": 78.8, "LDA": 81.9, "HSE06": 78.0}, {"member": "Si", "r²SCAN+rVV10": 83.1, "r²SCAN": 79.6, "PBEsol": 81.2, "LDA": 84.4, "HSE06": 80.1}], "agreement": {"margin": 2.0, "all methods": {"on_each_member's_sign": {"agree": 4, "disagree": 0}, "on_each_pair's_order": {"agree": 2, "disagree": 0, "too_close_to_tell": 4}}, "r²SCAN against r²SCAN+rVV10": {"on_each_member's_sign": {"agree": 4, "disagree": 0}, "on_each_pair's_order": {"agree": 2, "disagree": 0, "too_close_to_tell": 4}, "mean_difference": -3.32, "mean_absolute_difference_as_percent_of_the_mean_size": 4.1, "mean_absolute_difference_in_changes_between_members_as_percent_of_their_mean_size": null}, "PBEsol against r²SCAN+rVV10": {"on_each_member's_sign": {"agree": 4, "disagree": 0}, "on_each_pair's_order": {"agree": 2, "disagree": 0, "too_close_to_tell": 4}, "mean_difference": -2.17, "mean_absolute_difference_as_percent_of_the_mean_size": 2.7, "mean_absolute_difference_in_changes_between_members_as_percent_of_their_mean_size": null}, "LDA against r²SCAN+rVV10": {"on_each_member's_sign": {"agree": 4, "disagree": 0}, "on_each_pair's_order": {"agree": 2, "disagree": 0, "too_close_to_tell": 4}, "mean_difference": 0.9, "mean_absolute_difference_as_percent_of_the_mean_size": 1.1, "mean_absolute_difference_in_changes_between_members_as_percent_of_their_mean_size": null}, "HSE06 against r²SCAN+rVV10": {"on_each_member's_sign": {"agree": 4, "disagree": 0}, "on_each_pair's_order": {"agree": 2, "disagree": 0, "too_close_to_tell": 4}, "mean_difference": -3.07, "mean_absolute_difference_as_percent_of_the_mean_size": 3.8, "mean_absolute_difference_in_changes_between_members_as_percent_of_their_mean_size": null}}}, {"quantity": "the polarisation that reverses by the layered hexagonal structure, in μC/cm²", "methods_and_checks": ["DFT, from structures that the learned potential PET-MAD proposed. Each semilocal functional has its own relaxations, and any other method is a single point on those of r²SCAN+rVV10. A film is a bulk cell, strained from its own composition's stress-free wurtzite phase. The nearest checks against measurements follow, for r²SCAN+rVV10. The polarisation, against the remanent one of AlScN, AlBN, AlYN, AlGdN, GaScN and ZnMgO films: 7% off on 15 values (mark 10%); the changes are 37% off; 6 of 6 go the right way. This met our marks."], "members": [{"member": "Ti", "r²SCAN+rVV10": 129.0, "r²SCAN": 128.9, "PBEsol": 127.7, "LDA": 129.6}, {"member": "Zr", "r²SCAN+rVV10": 123.7, "r²SCAN": 123.7, "PBEsol": 122.5, "LDA": 124.0}, {"member": "Hf", "r²SCAN+rVV10": 124.3, "r²SCAN": 124.3, "PBEsol": 123.1, "LDA": 124.8}, {"member": "Si", "r²SCAN+rVV10": 135.2, "r²SCAN": 135.0, "PBEsol": 134.0, "LDA": 136.2}], "agreement": {"margin": 0.3, "all methods": {"on_each_member's_sign": {"agree": 4, "disagree": 0}, "on_each_pair's_order": {"agree": 6, "disagree": 0}}, "r²SCAN against r²SCAN+rVV10": {"on_each_member's_sign": {"agree": 4, "disagree": 0}, "on_each_pair's_order": {"agree": 6, "disagree": 0}, "mean_difference": -0.075, "mean_absolute_difference_as_percent_of_the_mean_size": 0.1, "mean_absolute_difference_in_changes_between_members_as_percent_of_their_mean_size": 1.8}, "PBEsol against r²SCAN+rVV10": {"on_each_member's_sign": {"agree": 4, "disagree": 0}, "on_each_pair's_order": {"agree": 6, "disagree": 0}, "mean_difference": -1.22, "mean_absolute_difference_as_percent_of_the_mean_size": 1.0, "mean_absolute_difference_in_changes_between_members_as_percent_of_their_mean_size": 0.8}, "LDA against r²SCAN+rVV10": {"on_each_member's_sign": {"agree": 4, "disagree": 0}, "on_each_pair's_order": {"agree": 6, "disagree": 0}, "mean_difference": 0.6, "mean_absolute_difference_as_percent_of_the_mean_size": 0.5, "mean_absolute_difference_in_changes_between_members_as_percent_of_their_mean_size": 5.6}}}]}